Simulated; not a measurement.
{"step": "Al(CH3CH(CH2)CH3)3* + TiCpCl3* → Al(CH3CH(CH2)CH3)3Cl* + TiCpCl2*", "abbreviations": {"CH3CH(CH2)CH3": "isobutyl, C4H9", "Cp": "cyclopentadienyl, C5H5"}, "face": "Al₃Ti(110)", "about": "Part of a network of reactions for the thermal atomic layer deposition of Al3Ti on itself. The slab was cut from the crystal at rev-vdW-DF2's lattice (a = 3.833, c = 8.610 Å), and is 8.1 Å thick, with its lowest 57% of atoms held and Al outermost. In rev-vdW-DF2 it had the lowest surface energy of 23 endings of 9 low-index faces that aren't polar, each in its smallest cell, at chemical potentials midway between those of the film's equilibria with its two neighbouring solids. In rev-vdW-DF2's tests of this slab with Cl, CO and an adatom, a finer k-mesh than the energies' moved an energy of adsorption by up to 0.03 eV (1.9%), a wider cell (where the site was the same) by 0.007 eV (0.5%), and more held layers by 0.07 eV (4.5%), where the percentages are of those energies' mean size.", "method": "Plane-wave PAW DFT in our DFT code. rev-vdW-DF2 made the structures and vibrations, from starts that learned potentials proposed, and r²SCAN+rVV10, optB88-vdW and RPBE are single points on those structures. optB88-vdW is close kin to rev-vdW-DF2, so their agreement shows little, and RPBE has no dispersion, so it binds large fragments too weakly. A star marks what is adsorbed. Each fragment is alone in its cell on a clean face, where a film that grows is crowded and rough. Energies are electronic, with no zero-point energy unless they say so. The slab is Al88Ti24, with its lowest 64 atoms held, in a cell of 1.87 nm² by 30 Å, with a dipole correction. Its k-mesh is 2×2 shifted for structures and 2×2 shifted for energies, which are extrapolated from a Gaussian smearing of 0.2 eV. Each energy had a search for lower electronic states. rev-vdW-DF2's also tested for a magnet, and the other methods have spin only where it found one. Wavenumbers are with the slab held still, so by the reduced mass the stretch of a bond to one of its atoms is too low, by up to about half where that atom is much the lighter. Reactants and products are each at their lowest found, and apart, from runs that aren't among those timed here. For a metal complex that any cycle doses, a whole silane, H2, O2, O3 and N2O, that is only among the forms in which it lands from the gas. Atoms count as bonded within 1.22 times the sum of their covalent radii plus 0.1 Å, and hollows of different stacking aren't told apart.", "search": "The learned potential PET-MAD began 36 scans and 80 guesses with the bonds half made, and refined the lowest. Another learned potential climbed from 32 copies of the lowest tops. DFT tried 2 of the lowest paths, and a lower one may exist. Moves between sites and conformers are taken to be faster than the step. One calculator jumped between all these structures, which is the likely cause of any warning on its trajectory's energy.", "known_errors": ["Against 15 barriers of small molecules on Ru, Rh, Ir and NiAl, derived from measurements (three are those of functionals that match molecular beams, one of them RPBE), the mean absolute error was 0.41 eV (46% of the mean size) in rev-vdW-DF2, 0.50 (55%) in r²SCAN+rVV10, 0.35 (39%) in optB88-vdW and 0.16 (18%) in RPBE. On average rev-vdW-DF2 put the 7 from the gas 0.56 eV (77%) too low, the 5 splittings on the surface 0.29 eV (31%) too low and the 3 recombinations 0.28 eV (22%) too high. In rev-vdW-DF2, 29 differences between them of over 0.2 eV (0.87 on average) were 58% off, and 86% had the right sign. So rev-vdW-DF2 missed our pass mark (0.2 eV and 25%, with differences under 50% off and 85% right in sign). RPBE met it. Trends between faces are barely tested. No measured case had a halogen, a precursor or a large ligand, or was on Mo or a silicide.", "In all 26 whole reactions that were checked against tabulated enthalpies (of metal halides, carbonyls and RuO₄), all four methods put the way from the gaseous precursor to the film too far uphill, by a mean 1.6 to 1.9 eV a molecule (47% to 57% of the mean size). Their spread doesn't show this error, and how it's shared among the steps is unknown.", "A random 162 steps were searched again on PET-MAD alone, about three times as hard and from another seed. In rev-vdW-DF2 its top was over 0.1 eV lower (about 14% of a typical barrier) in 24, and that much higher in 11. Only 10 of the lower ones were converged saddles that lead to the products, and those were at most 0.5 eV lower.", "As a test of the program alone, VASP made r²SCAN+rVV10 single points on the same structures for 1099 steps of smaller fragments without spin. Its barriers differed from our DFT code's by a mean 0.004 eV (0.6% of their mean size), and by at most 0.03."], "outcome": "On the lowest proposed path DFT couldn't converge this step's saddle, so the barrier is only an estimate, which may be too high or too low. The top is no stationary point: DFT relaxed it with its reacting coordinates held where PET-MAD's path was highest, and with springs on any other bond within the adsorbate that was about to part. Its distances from the slab were held too, as a first relaxation slid away from that point or was otherwise unsound. ", "reaction_energy_eV": {"rev-vdW-DF2": -0.95, "r²SCAN+rVV10": -0.91, "optB88-vdW": -0.95, "RPBE": -0.74, "range": "0.21 eV, 24% of their mean size (0.04 eV without RPBE)", "signs": "agree"}, "in_rev-vdW-DF2": {"apart": {"Al(CH3CH(CH2)CH3)3*": "Al to 2 Al; C to 1 Al", "TiCpCl3*": "Cl to 1 Al (×2)", "Al(CH3CH(CH2)CH3)3Cl*": "Cl to 1 Al", "TiCpCl2*": "Ti to 4 Al and 1 Ti; Cl to 1 Al (×2)"}, "at_the_top": {"bonds_to_the_slab_Å": {"Al1–Al(s)": [2.69, 2.94], "C15–Al(s)": [2.46], "Cl52–Al(s)": [2.48], "Cl53–Al(s)": [2.33], "Cl54–Al(s)": [2.36]}, "own_bonds_Å": {"Al1–C2": 2.04, "C2–C5": 1.54, "C5–C7": 1.53, "C5–C11": 1.53, "Al1–C15": 2.1, "C15–C18": 1.55, "C18–C20": 1.53, "C18–C24": 1.53, "Al1–C28": 2.01, "C28–C31": 1.54, "C31–C33": 1.53, "C31–C37": 1.53, "Ti41–C42": 2.34, "Ti41–C44": 2.28, "C42–C44": 1.43, "Ti41–C46": 2.29, "C44–C46": 1.42, "Ti41–C48": 2.35, "C46–C48": 1.43, "Ti41–C50": 2.38, "C42–C50": 1.41, "C48–C50": 1.42, "Ti41–Cl52": 2.41, "Ti41–Cl53": 2.56, "Ti41–Cl54": 2.52}, "bader_charge_e": -1.61, "bader_charges_e": {"Al1": 1.96, "C2": -0.65, "C5": 0.09, "C7": 0.02, "C11": 0.02, "C15": -0.82, "C18": 0.08, "C20": 0.01, "C24": 0.02, "C28": -0.67, "C31": 0.08, "C33": 0.02, "C37": 0.03, "Ti41": 1.56, "C42": -0.12, "C44": -0.16, "C46": -0.16, "C48": -0.12, "C50": -0.12, "Cl52": -0.77, "Cl53": -0.81, "Cl54": -0.81}, "work_function_eV": {"clean": 4.31, "with_it": 3.88}, "moment_of_the_cell_μB": 1.06, "largest_move_of_a_slab_atom_Å": 0.17}}, "notes": ["TiCpCl3* is taken as it lands from the gas, with no full bond from its Ti to the slab. A form with one may be much lower, and may be the one in which it lands on another face.", "Whatever has over nine atoms other than H is in a wider cell than the rest. Each energy is taken against its own cell's clean slab."], "doubts": ["Some of these results are doubtful; see the notes after them."], "notes_on_the_results": {"doubts": ["TiCpCl3* has a moment in r²SCAN+rVV10 that differs from rev-vdW-DF2's by over 2 μB, so that energy may include the slab's own magnetism.", "TiCpCl2* has a moment in r²SCAN+rVV10 that differs from rev-vdW-DF2's by over 2 μB, so that energy may include the slab's own magnetism.", "The top has a moment in r²SCAN+rVV10 that differs from rev-vdW-DF2's by over 2 μB, so that energy may include the slab's own magnetism."]}, "run_times": ["a search for a fragment's poses with the learned potential PET-MAD (152 atoms): 2,064 s on 16 vCPUs (AMD EPYC).", "a search for a step's saddles with the learned potential PET-MAD (166 atoms): 12,433 s on 16 vCPUs (Intel Xeon).", "rev-vdW-DF2 search for a saddle and its ends in our DFT code, with the learned potential PET-MAD choosing the steps (166 atoms): 6,622 s on 16 vCPUs (AMD EPYC).", "rev-vdW-DF2 relaxation of a slab in our DFT code (112 atoms): 39 s on 16 vCPUs (AMD EPYC).", "rev-vdW-DF2 single point on a slab in our DFT code, with a search for lower electronic states, 3 runs (112 to 166 atoms): 28 to 284 s each on 16 vCPUs (AMD EPYC).", "r²SCAN+rVV10 single point on a slab in our DFT code, with a search for lower electronic states, 2 runs (112 to 166 atoms): 76 to 1,146 s each on 16 vCPUs (AMD EPYC).", "optB88-vdW single point on a slab in our DFT code, with a search for lower electronic states, 2 runs (112 to 166 atoms): 32 to 254 s each on 16 vCPUs (AMD EPYC).", "RPBE single point on a slab in our DFT code, with a search for lower electronic states, 2 runs (112 to 166 atoms): 31 to 226 s each on 16 vCPUs (AMD EPYC, Intel Xeon).", "searches for saddles and their ends with a learned potential, and not DFT (166 atoms): 28 s on one shared H100.", "rev-vdW-DF2 relaxation of a held top in our DFT code, with the learned potential PET-MAD choosing the steps (166 atoms): 668 s on 16 vCPUs (Intel Xeon).", "rev-vdW-DF2 force constants of an adsorbate by finite differences in our DFT code, 9 runs (166 atoms): 1,421 to 5,249 s each on 16 vCPUs (AMD EPYC, Intel Xeon)."]}